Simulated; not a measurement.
{"formula": "AcNiOsO6", "space_group": "P312", "property": "Bader charges", "method": {"name": "r²SCAN+U (U = 2.4 eV on Ni), with Bader's analysis of the density", "program": "our DFT code", "known_error": "In our tests on over 100 crystals, our DFT code's and VASP's mean charges of an element differed by 0.01 e in the median, and by about 0.3 e at most, in perchlorates, where our DFT code's match a calculation with all the electrons."}, "notes": ["A Bader charge is not an oxidation state: in a salt it's usually smaller, and in an alloy it also counts how the atoms share the space.", "Our own script averages the atoms' charges, and gives any maximum of the density on a bond between two like atoms of a non-metal or metalloid to those atoms.", "The values leave out spin–orbit coupling.", "The remaining notes are on the crystal's structure and ground state.", "The ground state's two gaps alone don't show whether spin–orbit coupling has inverted the bands.", "With spin–orbit coupling a gap in r²SCAN+U is usually too narrow, unless the bands are inverted, so it needn't be nearer the real one than the gap without.", "The magnetic orders were compared without spin–orbit coupling, which is strong on Os, and can change which is lowest.", "r²SCAN+U can choose the wrong magnetic order, or give one to a crystal that really has none."], "caution": "The crystal's structure or ground state is in some doubt; see the notes after the results.", "structure": {"cell": {"a": 5.232, "c": 5.226}, "sites": [["Ni", "1a", 0, 0, 0], ["Ac", "1d", "1/3", "2/3", 0.5], ["Os", "1e", "2/3", "1/3", 0], ["O", "6l", 0.3531, 0.0595, 0.7946]], "relaxed_in": "r²SCAN+U (U = 2.4 eV on Ni)", "starting_structure": "a calculated one from the Alexandria database"}, "values": {"mean_charges_e": {"Ni": 1.38, "Ac": 2.43, "Os": 2.75, "O": -1.09}, "mean_basin_volumes_Å3": {"Ni": 8.5, "Ac": 22.6, "Os": 9.5, "O": 13.9}}, "ground_state": {"method": "r²SCAN+U", "program": "our DFT code", "energy_above_hull_meV_per_atom": 24, "magnetic_order": "antiferromagnetic"}, "notes_on_the_results": {"notes": ["The remaining notes are on the crystal's structure and ground state.", "The crystal has moments on Os, which has no U, and in our tests on such compounds so narrow a gap in r²SCAN+U was typically a seventh of HSE06's."]}, "run_times": {"this_property": ["Our DFT code, r²SCAN+U single point with Bader charges (18 atoms, 500 k-points, spin-polarised): 69 s on 16 vCPUs (Intel Xeon)."]}}